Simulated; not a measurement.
{"material": "amorphous Hf₅₀Lu₃₈Al₁₂ oxynitride with 50% N", "nominal_atomic_percent": {"Al": 5.0, "Hf": 20.83, "Lu": 15.83, "N": 29.17, "O": 29.17}, "how_its_cells_were_made": "The learned potential PET-MAD-S 1.6 cooled 6 melts of about 99 atoms (starting temperature 4400 to 4500 K) at 97 to 300 K/ps, with its pressure corrected to DFT's, to 45% of their starting temperature, and then to 300 K in a few ps. VASP, in r²SCAN+rVV10 without spin, then relaxed each glass's atoms and volume at 0 K. Springs kept the hot anions from pairing. So fast a quench leaves more disorder than a real glass has, and the composition may really crystallise or unmix.", "cell": "Number 4 of 6. One cell's values scatter about the glass's.", "atoms_in_the_cell": {"Al": 5, "Hf": 21, "Lu": 16, "N": 29, "O": 30}, "structure": {"method": "A learned potential's quench, last relaxed in r²SCAN+rVV10 by our DFT code.", "cubic_cell_side_angstrom": 11.112, "positions_angstrom": {"Al": [[3.31, 1.95, 0.01], [9.25, 2.75, 8.82], [2.75, 5.16, 9.97], [0.21, 10.9, 8.44], [9.59, 4.31, 0.94]], "Hf": [[2.52, 6.89, 5.6], [7.59, 7.2, 5.44], [7.42, 4.51, 3.36], [8.67, 0.04, 6.23], [10.26, 7.07, 1.49], [4.97, 8.73, 3.42], [1.66, 2.47, 8.67], [6.68, 0.53, 9.26], [6.15, 9.65, 6.74], [9.22, 2.23, 3.86], [7.02, 7.58, 1.61], [3.13, 3.18, 5.8], [1.32, 8.64, 3.35], [6.27, 0.83, 4.26], [3.06, 7.8, 1.09], [3.03, 10.68, 9.01], [4.33, 2.53, 2.87], [7.96, 5.21, 9.89], [5.1, 10.59, 0.76], [0.47, 1.43, 6.06], [1.21, 0.93, 2.85]], "Lu": [[10.07, 1.23, 10.91], [5.11, 8.04, 9.52], [1.01, 9.98, 0.06], [7.07, 2.32, 0.82], [5.05, 5.37, 0.52], [4.58, 5.58, 3.93], [9.55, 10.0, 2.85], [10.69, 5.78, 4.38], [0.14, 4.95, 7.58], [8.38, 9.5, 10.34], [7.8, 3.77, 6.4], [1.85, 4.68, 2.16], [5.21, 3.33, 9.05], [3.18, 10.69, 5.77], [5.19, 5.92, 7.14], [10.6, 8.51, 5.87]], "N": [[1.29, 4.4, 9.22], [10.43, 7.85, 3.61], [3.54, 5.15, 6.01], [4.89, 7.02, 2.13], [1.11, 3.25, 6.55], [0.94, 8.16, 1.26], [5.67, 1.1, 2.2], [6.22, 9.45, 1.87], [6.59, 5.37, 5.17], [4.56, 1.87, 4.82], [10.95, 0.18, 1.52], [8.62, 3.19, 2.15], [7.98, 0.54, 10.81], [1.89, 0.49, 7.41], [2.79, 5.82, 0.61], [4.52, 9.91, 7.78], [5.0, 1.23, 10.33], [3.57, 9.24, 10.79], [9.42, 5.95, 11.1], [6.71, 6.89, 10.74], [2.62, 2.08, 1.75], [8.44, 0.29, 4.11], [4.24, 5.99, 9.17], [1.94, 6.5, 3.72], [9.13, 3.25, 10.6], [2.04, 1.0, 10.21], [5.6, 4.16, 2.39], [10.73, 1.63, 8.63], [3.16, 9.47, 2.63]], "O": [[1.89, 8.9, 5.45], [9.22, 4.22, 4.68], [6.51, 4.03, 10.7], [9.23, 4.38, 8.06], [7.56, 2.19, 8.35], [0.28, 10.34, 3.97], [8.91, 8.62, 1.17], [10.85, 5.07, 2.14], [3.06, 3.95, 3.75], [9.51, 1.91, 6.02], [10.55, 10.5, 6.87], [5.25, 10.16, 4.93], [8.27, 6.13, 2.52], [6.21, 9.8, 10.24], [6.97, 8.02, 3.8], [7.24, 2.67, 4.53], [7.72, 10.18, 8.16], [6.48, 7.67, 7.17], [1.38, 9.58, 9.02], [10.33, 10.32, 9.93], [0.68, 6.64, 6.39], [2.04, 1.06, 4.8], [8.46, 9.15, 5.81], [3.66, 3.6, 10.54], [6.73, 0.51, 6.36], [0.11, 2.26, 3.8], [3.64, 2.74, 7.74], [4.46, 7.55, 5.1], [6.61, 4.67, 8.02], [9.38, 6.6, 5.96]]}}, "density": {"method": "The volume that VASP's r²SCAN+rVV10 gave after the learned potential's quench.", "known_error": "It was 4% from the measured density (root mean square) in 45 oxide glasses and dense films.", "g_per_cm3": 9.16}, "thermal_conductivity": {"method": "Calculated by the harmonic theory of Allen and Feldman, in r²SCAN+rVV10 without spin, by our plane-wave PAW DFT code. That relaxed the cell's atoms again at its volume, to 0.003 eV/Å, and found its force constants by perturbation theory, at 500 eV and Γ. They were interpolated to 4×4×4 wavevectors, with the long-ranged forces of the Born charges. A mode's diffusivity sums its couplings to the others by the heat flux, and we gave that sum's delta function a Gaussian's standard deviation of 1.1 meV, which is four spacings of the lower half of the modes. The modes have Bose–Einstein statistics, and the structure is frozen at every temperature. Anharmonicity, the long free paths of sound waves, any electrons' heat and a film's interfaces are left out.", "known_error": "It usually reads low, and it failed its check on films. For about 55 bulk oxide glasses at room temperature, it gave a median 0.8 of the measured value, and 0.65 to 1.1 for eight in ten. About a quarter of those were measured as diffusivities, which we multiplied by our own heat capacities. For 19 oxide and nitride films the median was 0.8 too, but that range was 0.5 to 1.6, and it predicted the changes between one laboratory's films no better than assuming none. In–Zn and In–Ga–Zn oxides read 0.45 to 0.75, and no oxide of Hf or Zr could be checked. Other temperatures are nearly unchecked, and the cold values can be much lower still, as Si₃N₄'s was at 100 K.", "cautions": ["Some of these results are doubtful; see the notes after them."], "at_300_k_w_per_m_k": 0.706, "along_x_y_and_z_at_300_k_w_per_m_k": [0.721, 0.725, 0.672], "by_temperature_w_per_m_k": {"100 K": 0.361, "150 K": 0.484, "200 K": 0.581, "250 K": 0.654, "300 K": 0.706, "400 K": 0.771, "500 K": 0.808, "600 K": 0.829}, "notes_on_the_results": {"cautions": ["In this cell, some interpolated modes away from Γ are imaginary, and are left out."]}}, "dielectric_response": {"method": "Perturbation theory in r²SCAN+rVV10 by our DFT code, on a shifted 2×2×2 mesh, with the ions' part from the harmonic modes at Γ. One soft mode can dominate that part in a cell.", "known_error": "These weren't themselves checked against measurements. In 356 oxide cells both constants were a median 2% above those of a method in VASP, whose static constant erred by about 25% against measured oxides. That one was 1.6 to 1.8 times too high for five of nine films with much La or Zr, and only 0.4 to 0.6 of the four highest measured constants, those of Nb₂O₅, SrTa₂O₆, LaLuO₃ and a bismuth borate.", "electronic_dielectric_constant": 5.46, "static_dielectric_constant": 25.0, "mean_born_charges_e": {"Al": 2.74, "Hf": 4.63, "Lu": 3.57, "N": -3.09, "O": -2.61}}, "notes_on_the_results": {"remarks": ["1 of the 6 melts showed Bragg peaks at first, and ended amorphous only when cooled again, faster."]}, "run_times": ["r²SCAN+rVV10 relaxation, perturbation theory with a field and Allen–Feldman sums in our DFT code (101 atoms): 902 s on 16 vCPUs (AMD EPYC)."]}